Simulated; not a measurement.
{"formula": "Ni2InTe3", "space_group": "P-3m1", "property": "optical response and colour of a metal", "method": {"name": "r²SCAN+rVV10", "program": "dft", "known_error": "In our tests on 21 metals, its reflectance near 633 nm missed the measured one by 4 percentage points in the median, but by 19 to 28 in copper, TiN and AuAl₂, and in an earlier test by 38 in VN."}, "notes": ["The spectrum is that of independent particles, without local fields or spin–orbit coupling. The free electrons' damping isn't calculated, but taken as 0.1 eV. The transitions between bands are smeared by 0.1 eV, and their lifetimes, which would smooth peaks and dips, are left out.", "A reflectance is a flat surface's at normal incidence, and the colour is that of its mirror reflection in daylight. They and ε are means over polarisations. The film is free-standing and has that mean ε, and the sunlight is AM1.5G. The sphere is far smaller than the wavelength, and a value for a range is a mean over photon energy.", "The lowest plasmon is taken as the first energy at which ε₁ rises through zero with an ε₂ under 2, or under 5 if that zero is sharp. The strongest peak of energy loss can lie far higher. Over 8 eV ε₁ often grazes zero, so the plasmon can be many eV wide, and another zero could have counted. Its energy hasn't been tested against measurement."], "structure": {"cell": {"a": 7.605, "c": 5.376}, "sites": [["Ni", "1a", 0, 0, 0], ["Ni", "3e", 0.5, 0, 0], ["In", "2d", "1/3", "2/3", 0.2942], ["Te", "6i", 0.1711, 0.8289, 0.7635]], "relaxed_in": "r²SCAN+rVV10", "starting_structure": "a calculated one from the Alexandria database"}, "values": {"unscreened_plasma_energy_of_free_electrons_eV": 3.58, "least_unscreened_plasma_energy_over_polarisations_eV": 2.78, "polarisation_of_plasmon_and_onset": "across c", "lowest_plasmon_eV": 16.54, "interband_onset_eV": null, "reflectance_percent": {"450 nm": 50, "550 nm": 58, "633 nm": 61, "650 nm": 61}, "permittivity_at_633_nm": {"ε1": -6.1, "ε2": 21}, "interband_ε2": {"0.5 eV": 51, "0.75 eV": 54, "1 eV": 42, "1.25 eV": 33, "1.5 eV": 28, "2 eV": 20, "3 eV": 12, "5 eV": 7.0}, "plasmonic_quality_−ε1/ε2_at_633_nm": 0.29, "colour_CIELAB": {"L*": 81, "a*": -2, "b*": 7, "C*": 8}, "sunlight_absorbed_by_an_opaque_piece_percent": 40, "daylight_through_a_10_nm_film_percent": 25, "width_of_hyperbolic_range_eV": 0.0, "absorption_of_a_small_sphere_in_water_um2_per_um3": {"400 to 700 nm": 18, "700 to 1350 nm": 4.8}, "mean_interband_ε2_from_800_to_2500_nm": 42}, "ground_state": {"method": "r²SCAN+rVV10", "program": "dft", "energy_above_hull_meV_per_atom": 16, "magnetic_order": "none"}, "notes_on_the_results": {"notes": ["The free electrons' plasma energy is 3.58 eV (3.9 across c and 2.8 along c). The plasmon is given for light polarised across c, where the crystal conducts best. With the transitions between bands, the lowest plasmon lies at 16.54 eV, where that polarisation's ε₁ rises through zero and ε₂, with the free electrons' part, is 0.55.", "For light polarised across c, the ε₂ of the transitions between bands is already over 1 at 0.3 eV, the lowest energy that is looked at, so no onset is given. A clear window, in which it stays under 1 just above the plasmon, is looked for only where the plasmon lies under 5 eV.", "At 633 nm, by axis, ε is −9.2 + 21i across c and 0.21 + 21i along c. Depending on the polarisation, it reflects 64% across c and 54% along c, a contrast of 10 points.", "The absorption of a small sphere of it in water has no strong, clear peak between 0.5 and 5 eV, but rises to 69 μm² per μm³ by 5 eV. The sphere's plasmon needs ε₁ near −3.5 and a small ε₂.", "From 0.41 eV to 0.87 eV, ε₁ is negative for one polarisation and positive for another, and that is the widest of several such stretches. But to count as hyperbolic it has to be larger in size than ε₂ in both, and no such range is 0.05 eV wide. Within that stretch it comes nearest at 0.54 eV, where ε is −15 + 59i across c and 15 + 55i along c."]}, "run_times": {"this_property": ["r²SCAN+rVV10 single point with independent-particle optics (12 atoms, 243 k-points, 194 bands, k·p interpolation between the k-points): 2.5 min on 4 vCPUs (AMD EPYC)."]}}